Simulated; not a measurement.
{"formula": "TlBiSe2", "space_group": "R-3m", "property": "electronic permittivity and Born charges", "method": {"name": "HSE06 perturbation theory, with the ions held, on the structure from r²SCAN+rVV10", "program": "dft", "known_error": "In our tests of HSE06 on 19 crystals without moments, the electronic permittivity was typically 2% from the measured one, and at worst 35% too low."}, "notes": ["The indices and the reflectance, at normal incidence, hold well below the gap and above the vibrations, and the polarisability is by Clausius and Mossotti's relation. A single permittivity is a mean over directions, and the single index and the reflectance follow from the mean electronic permittivity. The principal indices are listed lowest first, and the birefringence is their spread.", "Tensors have x along a and y in the plane of a and b, and a Born tensor is that of the atom at its site's listed position, with a row for each direction of the field.", "The structure's stability wasn't tested in HSE06.", "The remaining notes are on the crystal's structure and ground state.", "The ground state's two gaps alone don't show whether spin–orbit coupling has inverted the bands.", "Without spin–orbit coupling, the gap in r²SCAN+rVV10 of a compound of Pb, Bi or Po can be far wider than the real one, as it is in PbTe and Bi₂Te₃.", "With spin–orbit coupling a gap in r²SCAN+rVV10 is usually too narrow, unless the bands are inverted, so it needn't be nearer the real one than the gap without."], "caution": "Some of these results are doubtful; see the notes after them.", "values": {"electronic_permittivity": 16.0, "refractive_index": 4.0, "principal_refractive_indices": [3.914, 4.043, 4.043], "birefringence": 0.129, "reflectance_below_the_gap": 0.36, "electronic_polarisability_Å3_per_formula_unit": 23.5, "electronic_permittivity_tensor": [[16.3, 0, 0], [0, 16.3, 0], [0, 0, 15.3]], "born_charges_e": [{"site": "Tl", "mean": 2.62, "tensor": [[1.92, 0, 0], [0, 1.92, 0], [0, 0, 4.03]]}, {"site": "Bi", "mean": 6.05, "tensor": [[7.4, 0, 0], [0, 7.4, 0], [0, 0, 3.37]]}, {"site": "Se", "mean": -4.34, "tensor": [[-4.66, 0, 0], [0, -4.66, 0], [0, 0, -3.7]]}]}, "structure": {"cell": {"a": 4.248, "c": 22.634}, "sites": [["Tl", "3a", 0, 0, 0], ["Bi", "3b", 0, 0, 0.5], ["Se", "6c", 0, 0, 0.2396]], "relaxed_in": "r²SCAN+rVV10", "starting_structure": "a calculated one from the Materials Project"}, "ground_state": {"method": "r²SCAN+rVV10", "program": "dft", "energy_above_hull_meV_per_atom": 0, "magnetic_order": "none"}, "notes_on_the_results": {"notes": ["The field's first k-mesh was too coarse, so HSE06's response is from a finer one.", "Where the gap without exact exchange is narrow or closed, as it is here, HSE06's electronic permittivity can be far off. In our test on PbS, as HSE06 relaxed it, it was 24% too low.", "Spin–orbit coupling may invert the bands, and these values, which leave it out, could then be far off."]}, "run_times": {"this_property": ["HSE06 single point (4 atoms, 64 k-points): 9 s on 16 vCPUs (AMD EPYC).", "HSE06 DFPT permittivity and Born charges with their ground state (4 atoms, 64 k-points): 3.5 min on 16 vCPUs (AMD EPYC).", "HSE06 DFPT permittivity and Born charges with their ground state (4 atoms, 256 k-points, 2,592-point non-uniform k-mesh for the field's response in a reduced basis, 3×3×3 k-mesh for the exact exchange in that response): 17 min on 32 vCPUs (AMD EPYC).", "Together these used 9.9 vCPU-hours."]}}